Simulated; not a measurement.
{"reaction": "As(CF3)Cl2 → AsCl2 + CF3", "what": "Loss of CF3 from dichloro(trifluoromethyl)arsine as a radical, in the gas", "ligands": {"CF3": "trifluoromethyl"}, "about": "Each species is calculated as one uncharged molecule in vacuum, in its lowest form found, whatever its form in a real solid, liquid or vapour. Molecules are chosen to fill series, and some have never been made.", "series": ["Loss of CF3 from M(CF3)Cl2 as a radical, in the gas", "Loss of X from AsCl2X as a radical, in the gas", "Loss of CF3 from As(CF3)Z2 as a radical, in the gas"], "method": {"program": "The DFT code, in Gaussian basis sets, with all electrons and scalar relativity (X2C).", "structures": "Shapes, conformers and spins were searched with the learned potential OrbMol-v2. The lowest few of each spin were then relaxed in PBE0-D3(BJ), which also gave the harmonic vibrations. That used x2c-TZVPPall on C and H, and the energies' basis on other atoms.", "energies": "Single points on those structures, each with a search for lower electronic states, in x2c-TZVPPall (quadruple zeta from K on) with added diffuse functions, and with no counterpoise correction. Open shells are unrestricted, and so is a singlet where that lowers it. Each species has the spin that is lowest in ωB97M-V, which is the main method. ωB97M(2) is a double hybrid.", "CCSD(T)": "On restricted Hartree–Fock orbitals, in x2c-TZVPPall, plus MP2's change on going to x2c-QZVPPall with added diffuse functions. Hf to Hg instead have cc-pwCVTZ-PP and cc-pwCVQZ-PP, with core potentials. The valence is correlated, with any shells just under it, and the rest is frozen. It isn't extrapolated to a complete basis.", "thermal_terms": "An ideal gas at 1 bar, of rigid rotors with PBE0-D3(BJ)'s unscaled harmonic vibrations. The entropy of modes under about 100 cm⁻¹ is damped by Grimme's formula. Only one conformer counts, so entropies and free energies of floppy molecules are rough. All the methods share these terms, and the spin–orbit shift.", "charges_and_bond_orders": "Intrinsic charges and spin populations come from the DFT code's own form of intrinsic atomic orbitals, and bond orders are Wiberg–Mayer indices in similar orbitals.", "spin_orbit_coupling": "Only degenerate radicals' first-order lowering is counted, from their PBE0 orbitals, or for a free atom from the DFT code's built-in PBE atom."}, "check_against_measurements": "On 36 measured main-group bond enthalpies (nearly all to H, halogens or alkyls, and none of them to Ga or In), ωB97M-V is off by a mean of 10 kJ/mol (3.1%), and passes the marks that were set beforehand. Its changes between like molecules are 18% off, and 40 of the 40 clear ones have the right sign. The other methods' mean errors are PBE0-D3(BJ) 4.7% on 39, r²SCAN-D4 5.4% on 39, ωB97M(2) 3.3%, CCSD(T) 3.3% on 38. Cases that the two ωB97M functionals were probably fitted to don't count for those.", "check_of_the_search": "Of 139 random reactions that were searched again, with 2.5 times the effort and other random starts, 0 of 263 species and 2 of 32 saddles came out over 4 kJ/mol lower. The largest fall in a barrier was 41 kJ/mol (13%). The reaction enthalpies moved by a mean of 0.1 kJ/mol (0.04%). That leaves out 1 whose repeat hadn't ended.", "products_less_reactants": {"enthalpy_at_298_K_kJ_per_mol": {"ωB97M-V": 238.7, "PBE0-D3(BJ)": 221.8, "r²SCAN-D4": 217.5, "ωB97M(2)": 241.6, "CCSD(T)": 236.7}, "agreement": "The 5 values agree on its sign. They span 24 kJ/mol, or 10% of ωB97M-V's.", "its_parts_kJ_per_mol": {"ωB97M-V electronic energy": 244.4, "spin–orbit shift": 0.0, "PBE0-D3(BJ) zero-point energy": -6.3, "heating to 298 K": 0.5}, "PBE0-D3(BJ)_entropy_at_298_K_J_per_mol_K": 180, "ωB97M-V_Gibbs_energy_at_1_bar_kJ_per_mol": {"298 K": 185, "500 K": 148, "700 K": 111}, "D3(BJ)_dispersion's_part_of_PBE0's_value_kJ_per_mol": 8.9}, "the_broken_bond_in_PBE0-D3(BJ)": {"ligand": "CF3", "distances_Å": {"As–C": 2.036}, "bond_order": 0.83, "relaxed_force_constant_N_per_m": 206, "ligand's_intrinsic_charge_e": -0.16, "ligand's_Bader_charge_e": -0.34, "electronic_energy_to_part_the_unrelaxed_fragments_kJ_per_mol": 237, "their_relaxation_afterwards_kJ_per_mol": {"the rest": 0, "the ligand": -9}}, "ceilings_on_the_rate": {"method": "A rough ceiling, as no path was searched: the equilibrium constant, times the rate at which the two products would rejoin if every collision of hard spheres 5 Å across did so, and at most kT/h. A barrier to rejoining, a change of spin or the need to line up makes the real rate lower, perhaps by powers of ten. It's the forward rate alone, in the high-pressure limit, so a small molecule at a reactor's pressure can be far slower, and a surface far faster. The rates aren't checked against measurements, and an error of 10 kJ/mol changes one 8-fold at 300 °C. The methods share their entropies, whose error can be tenfold too, and isn't in the spread.", "200 °C": {"log10_of_the_rate_per_s": {"ωB97M-V": -7.1, "PBE0-D3(BJ)": -5.2, "r²SCAN-D4": -4.8, "ωB97M(2)": -7.4, "CCSD(T)": -6.9}, "spread_across_methods_in_powers_of_ten": 2.7, "in_ωB97M-V": {"set_by": "the products' parting", "ΔH_kJ_per_mol": 236, "log10_of_the_prefactor_of_exp(−ΔH/RT)_per_s": 19.0}}, "300 °C": {"log10_of_the_rate_per_s": {"ωB97M-V": -2.5, "PBE0-D3(BJ)": -1.0, "r²SCAN-D4": -0.6, "ωB97M(2)": -2.8, "CCSD(T)": -2.4}, "spread_across_methods_in_powers_of_ten": 2.2, "in_ωB97M-V": {"set_by": "the products' parting", "ΔH_kJ_per_mol": 235, "log10_of_the_prefactor_of_exp(−ΔH/RT)_per_s": 18.8}}, "400 °C": {"log10_of_the_rate_per_s": {"ωB97M-V": 0.6, "PBE0-D3(BJ)": 2.0, "r²SCAN-D4": 2.3, "ωB97M(2)": 0.4, "CCSD(T)": 0.8}, "spread_across_methods_in_powers_of_ten": 1.9, "in_ωB97M-V": {"set_by": "the products' parting", "ΔH_kJ_per_mol": 233, "log10_of_the_prefactor_of_exp(−ΔH/RT)_per_s": 18.7}}}, "species": [{"species": "As(CF3)Cl2", "name": "dichloro(trifluoromethyl)arsine", "formula": "CAsCl2F3", "spin": "singlet", "starts_relaxed": {"by the learned potential": 24, "by DFT, until clearly higher": 4}, "in_PBE0-D3(BJ)": {"bonds_to_the_centre": [{"ligand": "CF3", "count": 1, "distances_Å": {"As–C": 2.036}, "bond_order": 0.83, "relaxed_force_constant_N_per_m": 206, "ligand's_intrinsic_charge_e": -0.16}, {"ligand": "Cl", "count": 2, "distances_Å": {"As–Cl": 2.161}, "bond_order": 0.93, "relaxed_force_constant_N_per_m": 241, "ligand's_intrinsic_charge_e": -0.27}], "angles_degrees": {"C–As–Cl": [95], "Cl–As–Cl": [101]}, "centre's_charge_e": {"intrinsic": 0.69, "Bader": 1.25}, "dipole_moment_D": 1.52, "highest_filled_level_eV": -8.46, "orbital_gap_eV": 6.41, "zero_point_energy_kJ_per_mol": 44.5, "entropy_at_298_K_J_per_mol_K": 385, "strongest_harmonic_infrared_bands_[cm⁻¹,km/mol]": [[408, 77], [423, 28], [1144, 322], [1168, 205], [1217, 178]], "atoms_Å": "As 0.000 0.000 0.000; F -1.984 -0.237 1.910; C -0.946 0.580 1.707; F -0.193 0.579 2.795; F -1.424 1.815 1.524; Cl 1.673 1.346 0.246; Cl 0.807 -1.820 0.841"}}, {"species": "AsCl2", "name": "arsenic dichloride", "formula": "AsCl2", "spin": "doublet", "⟨S²⟩_in_ωB97M-V": 0.753, "starts_relaxed": {"by the learned potential": 8, "by DFT, until clearly higher": 3}, "in_PBE0-D3(BJ)": {"bonds_to_the_centre": [{"ligand": "Cl", "count": 2, "distances_Å": {"As–Cl": 2.158}, "bond_order": 1.02, "relaxed_force_constant_N_per_m": 240, "ligand's_intrinsic_charge_e": -0.25}], "angles_degrees": {"Cl–As–Cl": [101]}, "centre's_charge_e": {"intrinsic": 0.51, "Bader": 0.94}, "centre's_intrinsic_spin_population": 0.87, "dipole_moment_D": 1.55, "highest_filled_level_eV": -6.62, "orbital_gap_eV": 3.27, "zero_point_energy_kJ_per_mol": 5.9, "entropy_at_298_K_J_per_mol_K": 300, "strongest_harmonic_infrared_bands_[cm⁻¹,km/mol]": [[161, 1], [402, 94], [425, 27]], "atoms_Å": "As 0.000 0.000 0.000; Cl -0.636 -0.340 2.035; Cl 1.791 -1.202 -0.069"}}, {"species": "CF3", "name": "trifluoromethyl radical", "formula": "CF3", "smiles": "F[C](F)F", "spin": "doublet", "⟨S²⟩_in_ωB97M-V": 0.752}], "run_times": ["search over shapes, conformers and spins, with the learned potential OrbMol-v2, 3 runs (3 to 7 atoms): 11 to 21 s each on 4 vCPUs (AMD EPYC, Intel Xeon).", "PBE0-D3(BJ) relaxations and vibrations, in the DFT code, 3 runs (3 to 7 atoms): 25 to 440 s each on 4 vCPUs (AMD EPYC).", "single points in four functionals, with PBE0's charges and bond orders, in the DFT code, 3 runs (3 to 7 atoms): 10 to 96 s each on 4 vCPUs (AMD EPYC).", "CCSD(T) in a triple-zeta basis, and MP2 in a quadruple-zeta one, in the DFT code (7 atoms): 55 s on 16 vCPUs (AMD EPYC).", "CCSD(T) in a triple-zeta basis, and MP2 in a quadruple-zeta one, in the DFT code, 2 runs (3 to 4 atoms): 17 to 23 s each on 4 vCPUs (AMD EPYC).", "PBE0-D3(BJ) single points of the two unrelaxed fragments, in the DFT code (3 atoms): 5 s on 4 vCPUs (AMD EPYC)."]}